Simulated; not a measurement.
{"formula": "Ru2Pt3", "space_group": "R-3m", "property": "Bader charges", "method": {"name": "r²SCAN, with Bader's analysis of the density", "program": "our DFT code", "known_error": "In our tests on over 100 crystals, our DFT code's and VASP's mean charges of an element differed by 0.01 e in the median, and by about 0.3 e at most, in perchlorates, where our DFT code's match a calculation with all the electrons."}, "notes": ["Sites are numbered by element in the order of the structure's list, and are given only where an element's atoms differ by 0.05 e or more.", "A Bader charge is not an oxidation state: in a salt it's usually smaller, and in an alloy it also counts how the atoms share the space.", "Our own script averages the atoms' charges, and gives any maximum of the density on a bond between two like atoms of a non-metal or metalloid to those atoms.", "Electrons between the atoms, as in an electride, count as an atom's unless the density has a maximum there.", "The values leave out spin–orbit coupling."], "structure": {"cell": {"a": 2.724, "c": 34.09}, "sites": [["Ru", "6c", 0, 0, 0.1966], ["Pt", "3a", 0, 0, 0], ["Pt", "6c", 0, 0, 0.4034]], "relaxed_in": "r²SCAN", "starting_structure": "a calculated one from the Alexandria database"}, "values": {"mean_charges_e": {"Ru": 0.17, "Pt": -0.11}, "charges_of_unlike_sites_e": {"Pt1": -0.05, "Pt2": -0.15}, "mean_basin_volumes_Å3": {"Ru": 13.4, "Pt": 15.4}}, "ground_state": {"method": "r²SCAN", "program": "our DFT code", "energy_above_hull_meV_per_atom": 18, "magnetic_order": "none"}, "run_times": {"this_property": ["Our DFT code, r²SCAN single point with Bader charges (5 atoms, 1,568 k-points): 15 s on 4 vCPUs (AMD EPYC)."]}}